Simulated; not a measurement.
{"formula": "Ta5Ru6Al", "space_group": "Immm", "property": "Bader charges", "method": {"name": "r²SCAN, with Bader's analysis of the density", "program": "our DFT code", "known_error": "In our tests on over 100 crystals, our DFT code's and VASP's mean charges of an element differed by 0.01 e in the median, and by about 0.3 e at most, in perchlorates, where our DFT code's match a calculation with all the electrons."}, "notes": ["Sites are numbered by element in the order of the structure's list, and are given only where an element's atoms differ by 0.05 e or more.", "A Bader charge is not an oxidation state: in a salt it's usually smaller, and in an alloy it also counts how the atoms share the space.", "Our own script averages the atoms' charges, and gives any maximum of the density on a bond between two like atoms of a non-metal or metalloid to those atoms.", "Electrons between the atoms, as in an electride, count as an atom's unless the density has a maximum there.", "The values leave out spin–orbit coupling."], "values": {"mean_charges_e": {"Ta": 1.22, "Ru": -1.33, "Al": 1.88}, "charges_of_unlike_sites_e": {"Ta1": 1.05, "Ta2": 1.32, "Ta3": 1.21, "Ru1": -1.47, "Ru2": -1.26}, "mean_basin_volumes_Å3": {"Ta": 13.3, "Ru": 18.6, "Al": 5.9}}, "structure": {"cell": {"a": 4.332, "b": 6.559, "c": 12.923}, "sites": [["Ta", "2a", 0, 0, 0], ["Ta", "4i", 0, 0, 0.331], ["Ta", "4j", 0.5, 0, 0.1543], ["Ru", "4h", 0, 0.2288, 0.5], ["Ru", "8l", 0, 0.2615, 0.1677], ["Al", "2d", 0.5, 0, 0.5]], "relaxed_in": "r²SCAN", "starting_structure": "a calculated one from the Alexandria database"}, "ground_state": {"method": "r²SCAN", "program": "our DFT code", "energy_above_hull_meV_per_atom": 61, "magnetic_order": "none"}, "run_times": {"this_property": ["Our DFT code, r²SCAN single point with Bader charges (12 atoms, 480 k-points): 53 s on 4 vCPUs (AMD EPYC)."]}}